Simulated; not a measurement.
{"formula": "OsS2", "space_group": "Pa-3", "property": "Bader charges", "method": {"name": "r²SCAN, with Bader's analysis of the density", "program": "our DFT code", "known_error": "In our tests on over 100 crystals, our DFT code's and VASP's mean charges of an element differed by 0.01 e in the median, and by about 0.3 e at most, in perchlorates, where our DFT code's match a calculation with all the electrons."}, "notes": ["A Bader charge is not an oxidation state: in a salt it's usually smaller, and in an alloy it also counts how the atoms share the space.", "Our own script averages the atoms' charges, and gives any maximum of the density on a bond between two like atoms of a non-metal or metalloid to those atoms.", "The values leave out spin–orbit coupling.", "The remaining notes are on the crystal's structure and ground state.", "The ground state's two gaps alone don't show whether spin–orbit coupling has inverted the bands."], "caution": "The crystal's structure or ground state is in some doubt; see the notes after the results.", "values": {"mean_charges_e": {"Os": 0.73, "S": -0.37}, "mean_basin_volumes_Å3": {"Os": 14.8, "S": 15.0}}, "structure": {"cell": {"a": 5.639}, "sites": [["Os", "4a", 0, 0, 0], ["S", "8c", 0.385, 0.385, 0.385]], "relaxed_in": "r²SCAN", "starting_structure": "a measured one from the Crystallography Open Database"}, "ground_state": {"method": "r²SCAN", "program": "our DFT code", "energy_above_hull_meV_per_atom": 0, "magnetic_order": "none"}, "notes_on_the_results": {"notes": ["The remaining notes are on the crystal's structure and ground state.", "Learned potentials relaxed some other structures of this formula and put them higher, and DFT didn't calculate them, so one may still be lower.", "In r²SCAN, a gap as narrow as this crystal's is often half the real one, or less."]}, "run_times": {"this_property": ["Our DFT code, r²SCAN single point with Bader charges (12 atoms, 250 k-points): 11 s on 4 vCPUs (AMD EPYC)."]}}